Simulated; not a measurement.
{"formula": "Sc2ZrRh3", "space_group": "Cmmm", "property": "relaxed structure and formation energy", "method": {"name": "r²SCAN", "program": "dft", "known_error": "On alloys and other crystals with few anions or none in our tests, it missed measured formation enthalpies by 0.05 eV per atom and volumes by 1.5% on average. Its competing phases and elements may have used any of our builds. Put on one zero, their energies agreed within 0.13 meV per atom in nine of ten, but about one magnetic run in fifty ended in another state."}, "notes": ["A learned potential took the relaxation's first steps, and DFT finished it. No distortion of lower symmetry was looked for, except any that an order of spins or orbitals brings, so the crystal may be unstable against one.", "The hull is built from a list of measured and predicted phases of these elements, in the same method. Most of those were relaxed by a learned potential and then loosely by DFT, which in a few left the potential's cell as it was.", "In our tests the cohesive energies of 22 transition metals missed by 0.4 eV per atom on average, and a compound carries its elements' errors in proportion.", "The states at the Fermi level are averaged over about 0.1 eV.", "A label such as Rh1 counts that element's sites, in the structure's order.", "The formation energy is relative to hcp Sc (ferromagnetic in r²SCAN, unlike the real metal; the moments lower that metal by about 40 meV per Sc atom), ω-Zr (lower in r²SCAN than its usual form) and fcc Rh.", "Our list of phases has no other structure of this formula, so none was compared."], "structure": {"cell": {"a": 4.587, "b": 13.765, "c": 3.23}, "sites": [["Sc", "4i", 0, 0.3311, 0], ["Zr", "2a", 0, 0, 0], ["Rh", "2c", 0.5, 0, 0.5], ["Rh", "4j", 0, 0.1646, 0.5]], "relaxed_in": "r²SCAN", "before_relaxation": {"source": "a calculated one from the Alexandria database", "space_group": "Cmmm", "cell": {"a": 4.552, "b": 13.634, "c": 3.344}, "sites": [["Sc", "4i", 0, 0.3311, 0], ["Zr", "2a", 0, 0, 0], ["Rh", "2c", 0.5, 0, 0.5], ["Rh", "4j", 0, 0.165, 0.5]]}}, "values": {"formation_energy_eV_per_atom": -0.986, "energy_above_hull_meV_per_atom": 21, "cohesive_energy_eV_per_atom": 6.0, "band_gap_eV": 0.0, "states_at_fermi_level_per_eV_per_atom": 0.71, "unenhanced_sommerfeld_coefficient_mJ_per_K2_per_mol_of_atoms": 1.66, "density_g_per_cm3": 7.98, "volume_Å3_per_atom": 17.0, "magnetic_order": "none", "dimensions_of_bonding": 3, "is_polar": false, "nearest_neighbours_Å": {"Zr–Rh": 2.78, "Sc–Rh": 2.8}, "neighbours": {"Sc": "8 Rh (2 at 2.80, 4 at 2.81 and 2 at 2.83 Å), 4 Sc (2 at 3.20 and 2 at 3.23 Å) and 2 Zr at 3.27 Å", "Zr": "8 Rh (4 at 2.78 and 4 at 2.81 Å), 2 Zr at 3.23 Å and 4 Sc at 3.27 Å", "Rh1": "4 Zr at 2.81 Å, 4 Sc at 2.83 Å and 6 Rh (4 at 3.22 and 2 at 3.23 Å)", "Rh2": "2 Zr at 2.78 Å, 6 Sc (2 at 2.80 and 4 at 2.81 Å) and 6 Rh (2 at 3.22, 2 at 3.23 and 2 at 3.28 Å)"}, "lowest_mixture_of_other_formulas": [{"formula": "ScRh", "space_group": "Pm-3m", "share_of_atoms": 0.667, "formation_energy_eV_per_atom": -1.075, "structure_is_from": "the Materials Project"}, {"formula": "ZrRh", "space_group": "Pnma", "share_of_atoms": 0.333, "formation_energy_eV_per_atom": -0.871, "structure_is_from": "the Materials Project"}], "energy_above_that_mixture_meV_per_atom": 21}, "notes_on_the_results": {"notes": ["No lower state came from starting with parallel or opposed spins."]}, "run_times": {"relaxation_and_ground_state": ["The learned potential PET-MAD, first guess at the structure, which DFT may not use (6 atoms): 8 s on 4 vCPUs (AMD EPYC).", "r²SCAN single point, 12 runs: from 8 s (6 atoms, 320 k-points, light settings) to 31 s (12 atoms, 160 k-points, spin-polarised, light settings) on 4 vCPUs (AMD EPYC), summing to 3.7 min.", "r²SCAN relaxation (6 atoms, 384 k-points, 8 steps): 28 s on 4 vCPUs (AMD EPYC).", "r²SCAN relaxation (6 atoms, 864 k-points, 6 steps): 13 s on 16 vCPUs (AMD EPYC).", "r²SCAN single point with band energies (6 atoms, 432 k-points, bands at 358 k-points): 8 s on 16 vCPUs (AMD EPYC).", "Together these used 23 vCPU-minutes."]}}